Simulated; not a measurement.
{"formula": "TaMn3Rh4", "space_group": "P4/mmm", "property": "magnetic ground state among collinear orders", "method": {"name": "r²SCAN", "program": "dft", "known_error": "On metals of V to Ni other than oxides and halides in our tests, it told rightly whether a magnet has a net moment or is an antiferromagnet in 82 of 96, made strong magnets' net moments 14% too large on average, and gave moments to 13 of 22 that have no magnetic order. Its competing phases and elements may have used any of our builds. Put on one zero, their energies agreed within 0.13 meV per atom in nine of ten, but about one magnetic run in fifty ended in another state."}, "notes": ["The moments are spins alone, and a site's is that within a sphere whose radius is about 0.4 of its atom's shortest bond.", "A label such as Mn1 counts that element's sites, in the structure's order.", "The values with spin–orbit coupling rest on a further run, with no atom moved and the spins started along c. All the others leave it out.", "The polarisation is averaged over about 0.1 eV.", "Moments that are too large can reverse the polarisation's sign, as they do in iron.", "In our tests r²SCAN made most magnetic metals' net moments too large, a few by over half. A weak moment can be several times too large, and even a large one may not be real.", "r²SCAN's large moments on Mn made several metals' volumes over 5% too large in our tests."], "caution": "Some of these results are doubtful; see the notes after them.", "structure": {"cell": {"a": 4.35, "c": 6.162}, "sites": [["Ta", "1a", 0, 0, 0], ["Mn", "1b", 0, 0, 0.5], ["Mn", "1c", 0.5, 0.5, 0], ["Mn", "1d", 0.5, 0.5, 0.5], ["Rh", "4i", 0, 0.5, 0.2482]], "relaxed_in": "r²SCAN", "starting_structure": "a calculated one from the Alexandria database"}, "values": {"magnetic_order": "ferromagnetic", "kind_of_order_is_decided_in_this_method": true, "net_moment_μB_per_formula_unit": 14.15, "magnetisation_T": 1.41, "site_moments_μB": {"Ta": -0.1, "Mn1": 4.02, "Mn2": 3.94, "Mn3": 4.02, "Rh": 0.58}, "spin_polarisation_at_fermi_level_percent": 54, "with_spin_orbit": {"sizes_of_spin_moments_μB": {"Mn": 3.99, "Rh": 0.58}, "net_spin_moment_μB_per_formula_unit": 14.15}, "without_it_on_the_same_k_points": {"sizes_of_spin_moments_μB": {"Mn": 3.99, "Rh": 0.58}, "net_spin_moment_μB_per_formula_unit": 14.16}, "list_of_orders": [{"order": "parallel spins", "energy_meV_per_magnetic_atom": 0}, {"order": "spins opposed in none of the Mn1–Mn3 pairs at 3.07 Å and half of the Mn2–Mn3 pairs at 3.09 Å", "energy_meV_per_magnetic_atom": 61}, {"order": "spins opposed in 1/4 of the Mn1–Mn3 pairs at 3.07 Å and none of the Mn2–Mn3 pairs at 3.09 Å", "energy_meV_per_magnetic_atom": 71}, {"order": "spins opposed in all of the Mn1–Mn3 pairs at 3.07 Å and half of the Mn2–Mn3 pairs at 3.09 Å", "energy_meV_per_magnetic_atom": 93}]}, "ground_state": {"method": "r²SCAN", "program": "dft", "energy_above_hull_meV_per_atom": 0}, "notes_on_the_results": {"notes": ["By their coarse meshes of k-points, the list's energies can be several meV off.", "This is the lowest state found from 14 collinear starts. The list's distances and energies, per Mn, are from rougher runs with fewer k-points, on the structure relaxed from parallel spins. With the two compared states relaxed and with the full k-points, the best other state lies 57 meV per Mn higher. The list leaves out further states, from +91 up."]}}